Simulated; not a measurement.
{"formula": "RhSiTe", "space_group": "P2_1/c", "property": "spin–orbit splittings at the band edges", "method": {"name": "r²SCAN with spin–orbit coupling", "program": "dft", "known_error": "In our tests on 11 semiconductors with no atom heavier than tellurium, r²SCAN's split-off energies were typically 5% under the measured ones (in Carrier and Wei, arXiv:cond-mat/0403409), while its gaps are usually too narrow, and its spin splittings have had only one test against measurement (Sakano et al., arXiv:1205.3005)."}, "notes": ["The bands, and so the gap, were made self-consistent with spin–orbit coupling, with no atom moved.", "The crystal has an inversion, which with time reversal keeps every level twofold, so no band's spins are split.", "Coordinates of k are in the reciprocal axes of the conventional cell."], "caution": "The crystal's structure or ground state is in some doubt; see the notes after the results.", "structure": {"cell": {"a": 6.38, "b": 6.286, "c": 6.354, "beta": 114.82}, "sites": [["Rh", "4e", 0.2111, 0.0149, 0.2091], ["Si", "4e", 0.142, 0.1475, 0.8341], ["Te", "4e", 0.3395, 0.6193, 0.147]], "relaxed_in": "r²SCAN", "starting_structure": "a calculated one from the Alexandria database"}, "values": {"r²SCAN_gap_without_the_coupling_eV": 0.67, "r²SCAN_gap_with_the_coupling_eV": 0.64, "valence_top_at": "near k = (0.13, 0, 0.34)", "conduction_bottom_at": "zone-boundary point k = (0.5, 0.5, −0.5)", "valence_spin_splitting_meV": 0, "valence_spin_splitting_coefficient_α_eV_Å": 0, "conduction_spin_splitting_meV": 0, "conduction_spin_splitting_coefficient_α_eV_Å": 0}, "ground_state": {"method": "r²SCAN", "program": "dft", "energy_above_hull_meV_per_atom": 18, "magnetic_order": "none"}, "notes_on_the_results": {"notes": ["Without the coupling, neither edge is a threefold level that lies clear of the other bands, so no split-off energy is given.", "The remaining notes are on the crystal's structure and ground state.", "Another structure of this formula, one built by analogy in space group Pbca, lies 8 meV per atom below the crystal.", "Without spin–orbit coupling, a narrow gap in r²SCAN of a compound of Sb, Te, Hg or Tl can be too wide as well as too narrow."]}, "run_times": {"this_property": ["r²SCAN+SOC single point with band energies (12 atoms, 72 k-points, with a search for the band edges over many further k-points): 25 s on 16 vCPUs (AMD EPYC)."]}}